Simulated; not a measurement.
{"formula": "BaGa2O4", "space_group": "P6_322", "property": "electronic permittivity and Born charges", "method": {"name": "HSE06 perturbation theory, with the ions held, on the structure from r²SCAN", "program": "dft", "known_error": "In our tests of HSE06 on 19 crystals without moments, the electronic permittivity was typically 2% from the measured one, and at worst 35% too low."}, "notes": ["The indices and the reflectance, at normal incidence, hold well below the gap and above the vibrations, and the polarisability is by Clausius and Mossotti's relation. A single permittivity is a mean over directions, and the single index and the reflectance follow from the mean electronic permittivity. The principal indices are listed lowest first, and the birefringence is their spread.", "Tensors have x along a and y in the plane of a and b, and a Born tensor is that of the atom at its site's listed position, with a row for each direction of the field. An element's sites are numbered in the structure's order.", "The remaining notes are on the crystal's structure and ground state.", "The gap in r²SCAN is typically 20 to 30% too narrow, by our tests."], "caution": "Some of these results are doubtful; see the notes after them.", "values": {"electronic_permittivity": 3.06, "refractive_index": 1.75, "principal_refractive_indices": [1.741, 1.753, 1.753], "birefringence": 0.012, "reflectance_below_the_gap": 0.074, "electronic_polarisability_Å3_per_formula_unit": 10.8, "electronic_permittivity_tensor": [[3.07, 0, 0], [0, 3.07, 0], [0, 0, 3.03]], "born_charges_e": [{"site": "Ba", "mean": 2.65, "tensor": [[2.44, 0, 0], [0, 2.44, 0], [0, 0, 3.08]]}, {"site": "Ga", "mean": 2.68, "tensor": [[2.73, 0.21, 0], [-0.21, 2.73, 0], [0, 0, 2.58]]}, {"site": "O1", "mean": -2.07, "tensor": [[-1.59, 0, 0], [0, -1.59, 0], [0, 0, -3.03]]}, {"site": "O2", "mean": -1.98, "tensor": [[-1.79, 0, 0], [0, -2.41, 0.38], [0, 0.5, -1.74]]}]}, "structure": {"cell": {"a": 5.311, "c": 9.127}, "sites": [["Ba", "2b", 0, 0, 0.25], ["Ga", "4f", "1/3", "2/3", 0.0502], ["O", "2c", "1/3", "2/3", 0.25], ["O", "6g", 0.3314, 0, 0]], "relaxed_in": "r²SCAN", "starting_structure": "a calculated one from the Open Quantum Materials Database"}, "ground_state": {"method": "r²SCAN", "program": "dft", "energy_above_hull_meV_per_atom": 29, "magnetic_order": "none"}, "notes_on_the_results": {"notes": ["The structure's stability wasn't tested in HSE06. In r²SCAN a vibration at Γ is imaginary, at 78i cm⁻¹.", "The remaining notes are on the crystal's structure and ground state.", "The crystal lies 29 meV per atom above another structure of this formula, one built by analogy with a form of BaFe₂O₄, in space group Cmc2_1."]}, "run_times": {"this_property": ["HSE06 single point (14 atoms, 18 k-points): 14 s on 16 vCPUs (AMD EPYC).", "HSE06 DFPT permittivity and Born charges with their ground state (14 atoms, 18 k-points, further k-points of its own for the field's response): 42 s on 16 vCPUs (AMD EPYC).", "Together these used 15 vCPU-minutes."]}}